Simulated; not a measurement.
{"material": "amorphous Si₀.₆Ga₀.₄O₁.₈ on Si", "family": "amorphous insulators on silicon, germanium and other cubic channels", "design": {"channel": "Si", "host": "Si", "guest": "Ga", "share": 0.4, "nitrogen": 0}, "what": "one cell of amorphous Si₀.₆Ga₀.₄O₁.₈", "formula": "Ga16O72Si24", "method": "Quenched from the melt with the learned potential PET-MAD, which also gave the vibrations, and relaxed with its cell in r²SCAN (our DFT code). The gap with vibrations is from one snapshot, so its difference from the gap at rest is noisy. A gap is at Γ. It passes over one filled level for every 20 anions, and up to as many empty ones that are spread over fewer than ten atoms. The optical permittivity is from r²SCAN in VASP.", "check_against_measurements": {"summary": "This method failed its check, against internal photoemission from one group on 12 channels and photoemission from seven groups on silicon. Between channels, a change in the insulator's conduction edge over the channel's valence edge was 0.68 eV off (root mean square), where 0.5 was allowed and predicting no change gives 0.70. A change of insulator was 0.69 eV off for electrons, against 0.64, and 0.87 for holes, against 0.92. Without silica, both were about twice as far off as predicting no change. Against internal photoemission, the conduction edges of insulators other than silica lay 0.5 eV too low on silicon, on average, and 0.5 eV too high on germanium. Barriers for holes were 0.7 eV too high on average, and Al₂O₃'s and HfO₂'s on silicon 0.9 to 2.3 eV too high. Nine of the alloy channels weren't compared, SiGe among them. The channel's gap, which the barrier for electrons subtracts, is unchecked, as are the density, the permittivity and the bonds.", "properties": {}}, "caveats": ["By our own rule, a cell is partly crystallised if its cations' strongest Bragg peak is over half a perfect crystal's. Glassy ones have 0.15 to 0.4 of it, and some lie between.", "The hybrid's gaps of these glasses can miss those of real films by about 2 eV either way. Silica's is 9.9 eV against a measured 8.9 (Afanas'ev and Stesmans, 2000)."], "quench_ps": 13.8, "partly_crystallised": false, "density_g_cm3": 2.993, "optical_permittivity_zz": 2.432, "gap_ev": {"r2scan": 3.931, "hse06": 5.135, "dielectric_dependent_pbe0": 7.601, "dielectric_dependent_pbe0_with_vibrations": 7.271}, "cations": {"Ga": {"anions_around": 4.125, "median_bond_angstrom": 1.859}, "Si": {"anions_around": 4.0, "median_bond_angstrom": 1.622}}, "largest_force_left_ev_angstrom": 0.022, "structure_from_learned_potential": {"lattice_angstrom": [[11.76, 0.0, 0.0], [0.0, 11.76, 0.0], [0.0, 0.0, 11.76]], "sites_fractional": [["O", 0.2476, 0.241, 0.3079], ["O", 0.546, 0.8201, 0.2312], ["O", 0.6907, 0.1902, 0.0658], ["Si", 0.5002, 0.9681, 0.5674], ["O", 0.4002, 0.3799, 0.1331], ["Si", 0.1589, 0.9762, 0.9761], ["Si", 0.2585, 0.6127, 0.2642], ["O", 0.4758, 0.6647, 0.3712], ["Si", 0.2444, 0.9659, 0.5903], ["O", 0.2077, 0.349, 0.5287], ["O", 0.2446, 0.7252, 0.7516], ["O", 0.6465, 0.2562, 0.4633], ["O", 0.4606, 0.1389, 0.8197], ["O", 0.2037, 0.8684, 0.5032], ["O", 0.9518, 0.4948, 0.1893], ["Si", 0.4338, 0.7611, 0.2795], ["Ga", 0.0329, 0.2004, 0.0086], ["Si", 0.6595, 0.9443, 0.9557], ["O", 0.4179, 0.3267, 0.6739], ["Si", 0.0611, 0.5332, 0.1168], ["O", 0.3538, 0.6869, 0.1926], ["Ga", 0.6746, 0.5868, 0.6424], ["Ga", 0.3919, 0.3122, 0.2727], ["Si", 0.6873, 0.6913, 0.878], ["O", 0.836, 0.5764, 0.6469], ["O", 0.7018, 0.8548, 0.3992], ["O", 0.9007, 0.2604, 0.0531], ["O", 0.0231, 0.4785, 0.497], ["Ga", 0.4231, 0.0628, 0.9609], ["O", 0.7631, 0.835, 0.1894], ["O", 0.0881, 0.314, 0.9049], ["O", 0.8128, 0.4411, 0.4045], ["Ga", 0.266, 0.2228, 0.4698], ["O", 0.4929, 0.0184, 0.4408], ["O", 0.5626, 0.074, 0.6344], ["O", 0.3957, 0.5515, 0.7219], ["Si", 0.5876, 0.1116, 0.7621], ["O", 0.6624, 0.6623, 0.511], ["Ga", 0.8803, 0.4634, 0.5459], ["O", 0.6266, 0.6716, 0.7585], ["O", 0.5494, 0.4466, 0.3299], ["Ga", 0.8778, 0.723, 0.6957], ["O", 0.1659, 0.932, 0.7016], ["O", 0.7775, 0.9712, 0.0188], ["O", 0.227, 0.6805, 0.3816], ["Si", 0.8559, 0.8964, 0.1086], ["Si", 0.1218, 0.2072, 0.2545], ["Ga", 0.6817, 0.3671, 0.349], ["Ga", 0.9675, 0.7138, 0.9317], ["O", 0.8027, 0.8171, 0.6021], ["O", 0.1575, 0.9508, 0.1109], ["O", 0.3354, 0.3225, 0.9232], ["Si", 0.448, 0.4556, 0.6392], ["O", 0.5923, 0.4493, 0.6436], ["Si", 0.4528, 0.5303, 0.383], ["Si", 0.2204, 0.8184, 0.3784], ["O", 0.6624, 0.5848, 0.961], ["O", 0.1522, 0.4331, 0.0916], ["O", 0.5794, 0.8585, 0.5821], ["O", 0.0248, 0.5897, 0.996], ["O", 0.2855, 0.0147, 0.937], ["O", 0.0613, 0.0648, 0.9404], ["O", 0.1028, 0.0759, 0.2963], ["O", 0.1908, 0.548, 0.6313], ["Si", 0.6728, 0.4468, 0.9591], ["Ga", 0.586, 0.1151, 0.1473], ["O", 0.8124, 0.3447, 0.6256], ["O", 0.5465, 0.3856, 0.9533], ["O", 0.3327, 0.4997, 0.3118], ["O", 0.1365, 0.2061, 0.1203], ["O", 0.7309, 0.4101, 0.0767], ["Si", 0.0772, 0.963, 0.2222], ["O", 0.2314, 0.0911, 0.5393], ["Ga", 0.3401, 0.2473, 0.7799], ["O", 0.7856, 0.2985, 0.2481], ["Si", 0.2619, 0.588, 0.7423], ["O", 0.0182, 0.752, 0.7689], ["O", 0.1412, 0.6134, 0.1972], ["Si", 0.075, 0.2711, 0.7727], ["O", 0.5473, 0.9899, 0.0284], ["O", 0.1129, 0.8566, 0.3018], ["O", 0.8258, 0.7033, 0.8491], ["O", 0.7541, 0.4094, 0.8546], ["Si", 0.1235, 0.4382, 0.5818], ["O", 0.4254, 0.4974, 0.5123], ["O", 0.056, 0.3806, 0.6909], ["Ga", 0.6613, 0.3073, 0.6078], ["O", 0.9495, 0.2105, 0.7798], ["Si", 0.1463, 0.8182, 0.7763], ["O", 0.9432, 0.9711, 0.1862], ["O", 0.6473, 0.0195, 0.2533], ["O", 0.5254, 0.2127, 0.2584], ["O", 0.9337, 0.8111, 0.04], ["O", 0.2202, 0.529, 0.856], ["Si", 0.4421, 0.3222, 0.0185], ["Ga", 0.8242, 0.2982, 0.7784], ["Si", 0.7794, 0.2837, 0.1071], ["Ga", 0.5285, 0.1613, 0.4063], ["O", 0.347, 0.856, 0.3321], ["Ga", 0.9218, 0.3902, 0.2943], ["O", 0.028, 0.2844, 0.3166], ["O", 0.4127, 0.2659, 0.4333], ["O", 0.6503, 0.0169, 0.8374], ["O", 0.3776, 0.9456, 0.6257], ["O", 0.6708, 0.2221, 0.7428], ["Si", 0.6891, 0.7969, 0.5227], ["Ga", 0.2016, 0.414, 0.9519], ["O", 0.1954, 0.209, 0.7462], ["O", 0.4588, 0.1865, 0.0479], ["Si", 0.6632, 0.8846, 0.2705], ["O", 0.6446, 0.8098, 0.9336], ["O", 0.1384, 0.8535, 0.9095]]}, "structure_after_r2scan": {"lattice_angstrom": [[11.485, 0.141, 0.167], [0.141, 11.696, 0.227], [0.167, 0.227, 12.158]], "sites_fractional": [["O", 0.249, 0.236, 0.3062], ["O", 0.5488, 0.823, 0.2478], ["O", 0.6981, 0.1938, 0.0745], ["Si", 0.499, 0.968, 0.5679], ["O", 0.3954, 0.3831, 0.133], ["Si", 0.161, 0.9714, 0.9753], ["Si", 0.2588, 0.6155, 0.264], ["O", 0.4674, 0.6648, 0.3837], ["Si", 0.2336, 0.9604, 0.5797], ["O", 0.205, 0.3461, 0.5323], ["O", 0.246, 0.7266, 0.7473], ["O", 0.6482, 0.2587, 0.4639], ["O", 0.4639, 0.1435, 0.8321], ["O", 0.1844, 0.8648, 0.5002], ["O", 0.9516, 0.5094, 0.1949], ["Si", 0.4326, 0.7642, 0.2915], ["Ga", 0.0415, 0.2001, 0.0151], ["Si", 0.6592, 0.9408, 0.9552], ["O", 0.4195, 0.3273, 0.6802], ["Si", 0.0627, 0.5369, 0.116], ["O", 0.3605, 0.6936, 0.203], ["Ga", 0.6729, 0.5911, 0.6468], ["Ga", 0.3898, 0.3166, 0.2717], ["Si", 0.6804, 0.6906, 0.8742], ["O", 0.8377, 0.5738, 0.6521], ["O", 0.7153, 0.8552, 0.3977], ["O", 0.9136, 0.2635, 0.0751], ["O", 0.0277, 0.4898, 0.5045], ["Ga", 0.4237, 0.0659, 0.9706], ["O", 0.7663, 0.8321, 0.1889], ["O", 0.0832, 0.3137, 0.9047], ["O", 0.8189, 0.4414, 0.4062], ["Ga", 0.26, 0.2231, 0.4654], ["O", 0.5014, 0.0254, 0.4463], ["O", 0.5445, 0.0682, 0.6465], ["O", 0.4013, 0.5548, 0.7167], ["Si", 0.585, 0.1075, 0.763], ["O", 0.6698, 0.664, 0.5143], ["Ga", 0.8798, 0.4692, 0.5434], ["O", 0.6247, 0.6797, 0.7565], ["O", 0.5519, 0.4538, 0.3321], ["Ga", 0.8805, 0.7191, 0.6974], ["O", 0.1574, 0.9322, 0.6939], ["O", 0.7792, 0.9656, 0.0127], ["O", 0.2145, 0.6774, 0.3768], ["Si", 0.858, 0.8931, 0.1035], ["Si", 0.1276, 0.2038, 0.2458], ["Ga", 0.6854, 0.3743, 0.3548], ["Ga", 0.9627, 0.7123, 0.929], ["O", 0.8139, 0.8142, 0.597], ["O", 0.1609, 0.9376, 0.1061], ["O", 0.331, 0.3219, 0.9296], ["Si", 0.4488, 0.4553, 0.6382], ["O", 0.5953, 0.4512, 0.6376], ["Si", 0.4484, 0.5288, 0.3889], ["Si", 0.2073, 0.8166, 0.3798], ["O", 0.6509, 0.58, 0.9513], ["O", 0.1455, 0.4274, 0.0892], ["O", 0.5885, 0.862, 0.5798], ["O", 0.0279, 0.5898, 0.9955], ["O", 0.2895, 0.0139, 0.9371], ["O", 0.0596, 0.0645, 0.949], ["O", 0.1027, 0.0708, 0.2818], ["O", 0.1963, 0.5473, 0.6324], ["Si", 0.6703, 0.442, 0.9541], ["Ga", 0.5869, 0.1186, 0.1511], ["O", 0.8151, 0.3445, 0.6214], ["O", 0.5444, 0.3791, 0.9569], ["O", 0.3319, 0.4991, 0.3149], ["O", 0.1539, 0.2034, 0.1159], ["O", 0.7359, 0.4133, 0.0666], ["Si", 0.0764, 0.9592, 0.2133], ["O", 0.2202, 0.088, 0.5292], ["Ga", 0.3417, 0.2506, 0.7902], ["O", 0.783, 0.3117, 0.2476], ["Si", 0.2631, 0.589, 0.7388], ["O", 0.0174, 0.7537, 0.7739], ["O", 0.1523, 0.6121, 0.1848], ["Si", 0.0747, 0.2711, 0.7773], ["O", 0.5505, 0.9903, 0.0318], ["O", 0.1026, 0.854, 0.2994], ["O", 0.8234, 0.699, 0.8478], ["O", 0.7489, 0.403, 0.8493], ["Si", 0.1254, 0.4407, 0.5873], ["O", 0.4196, 0.4897, 0.5138], ["O", 0.0572, 0.3841, 0.6968], ["Ga", 0.6632, 0.3061, 0.6027], ["O", 0.9498, 0.2078, 0.7813], ["Si", 0.1456, 0.821, 0.7753], ["O", 0.9422, 0.9712, 0.1735], ["O", 0.6514, 0.0199, 0.2523], ["O", 0.5277, 0.2174, 0.2595], ["O", 0.9381, 0.8057, 0.0379], ["O", 0.2187, 0.5263, 0.8493], ["Si", 0.4353, 0.3218, 0.0234], ["Ga", 0.8205, 0.2953, 0.7701], ["Si", 0.7832, 0.289, 0.1126], ["Ga", 0.5311, 0.1683, 0.4049], ["O", 0.3382, 0.8578, 0.3391], ["Ga", 0.9228, 0.3931, 0.289], ["O", 0.0299, 0.2826, 0.3051], ["O", 0.4092, 0.2711, 0.4295], ["O", 0.6525, 0.0128, 0.8374], ["O", 0.3696, 0.932, 0.6081], ["O", 0.6713, 0.2149, 0.7326], ["Si", 0.7, 0.7983, 0.5205], ["Ga", 0.1913, 0.4168, 0.9505], ["O", 0.1993, 0.2075, 0.7531], ["O", 0.4543, 0.1847, 0.0583], ["Si", 0.67, 0.8847, 0.2746], ["O", 0.6406, 0.8071, 0.934], ["O", 0.143, 0.8565, 0.9028]]}, "run_times": ["r²SCAN and HSE06 on the channel's crystal in our DFT code (8 atoms): 26 s on 16 vCPUs (Intel Xeon).", "melt, quench and vibrations of the glass with PET-MAD, 6 runs (112 atoms): 2,393 to 4,398 s each on 4 vCPUs (AMD EPYC).", "r²SCAN relaxation of the glass in our DFT code, 6 runs (112 atoms): 117 to 2,294 s each on 16 vCPUs (AMD EPYC, Intel Xeon).", "levels of the glass in our DFT code, once with HSE06 and twice with dielectric-dependent PBE0, 6 runs (112 atoms): 257 to 358 s each on 16 vCPUs (AMD EPYC).", "melt and quench of the insulator on the channel with PET-MAD, 10 runs (230 atoms): 650 to 1,259 s each on 16 vCPUs (AMD EPYC, Intel Xeon).", "r²SCAN relaxation of the stack in our DFT code, 10 runs (230 atoms): 175 to 527 s each on 16 vCPUs (AMD EPYC, Intel Xeon)."]}